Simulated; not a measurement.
{"formula": "Co5Pd", "space_group": "C2/m", "property": "relaxed structure and formation energy", "method": {"name": "r²SCAN", "program": "dft", "known_error": "On magnetic metals in our tests, it missed measured formation enthalpies by 0.08 eV per atom and volumes by 2% on average. Its competing phases and elements may have used any of our builds. Put on one zero, their energies agreed within 0.13 meV per atom in nine of ten, but about one magnetic run in fifty ended in another state."}, "notes": ["A learned potential took the relaxation's first steps, and DFT finished it. No distortion of lower symmetry was looked for, except any that an order of spins or orbitals brings, so the crystal may be unstable against one.", "The hull is built from a list of measured and predicted phases of these elements, in the same method. Most of those were relaxed by a learned potential and then loosely by DFT, which in a few left the potential's cell as it was.", "In our tests the cohesive energies of 22 transition metals missed by 0.4 eV per atom on average, and a compound carries its elements' errors in proportion.", "The states at the Fermi level are averaged over about 0.1 eV.", "A label such as Co1 counts that element's sites, in the structure's order.", "The formation energy is relative to ferromagnetic fcc Co (lower in r²SCAN than its usual form) and fcc Pd (ferromagnetic in r²SCAN, unlike the real metal; the moments lower that metal by about 10 meV per Pd atom).", "r²SCAN puts the magnetic metals Cr, Fe and Co too low in energy beside many of their compounds, so one that has been made can seem unstable, most of all where that element is among its competing phases. In our tests, the formation energies of CoSb, Co₂P, Zr₂Co, HfCo₂, FeGe, FeSi and Cr₃Si lay about 0.1 to 0.2 eV per atom above measured ones, but those of Pt's alloys with Cr or Fe (CrPt₃, FePt, FePt₃ and Fe₃Pt) lay about as far below.", "r²SCAN can give a metal moments that are too large, or that the real one lacks, and can choose the wrong order."], "values": {"formation_energy_eV_per_atom": 0.062, "energy_above_hull_meV_per_atom": 68, "cohesive_energy_eV_per_atom": 4.56, "band_gap_eV": 0.0, "states_at_fermi_level_per_eV_per_atom": 0.78, "unenhanced_sommerfeld_coefficient_mJ_per_K2_per_mol_of_atoms": 1.84, "density_g_per_cm3": 9.58, "volume_Å3_per_atom": 11.59, "magnetic_order": "ferromagnetic", "kind_of_order_is_decided_in_this_method": true, "net_moment_μB_per_formula_unit": 9.67, "dimensions_of_bonding": 3, "is_polar": false, "nearest_neighbours_Å": {"Co–Co": 2.42, "Pd–Pd": 2.55}, "neighbours": {"Co1": "12 Co at 2.46 to 2.55 Å [cuboctahedron]", "Co2": "10 Co at 2.42 to 2.55 Å and 2 Pd at 2.61 Å [cuboctahedron]", "Co3": "9 Co at 2.46 to 2.71 Å and 3 Pd (1 at 2.56 and 2 at 2.60 Å) [cuboctahedron]", "Pd": "2 Pd at 2.55 Å and 10 Co (2 at 2.56, 4 at 2.60 and 4 at 2.61 Å) [cuboctahedron]"}, "lowest_mixture_of_other_formulas": [{"formula": "Co", "share_of_atoms": 0.75}, {"formula": "CoPd2", "space_group": "I4/mmm", "share_of_atoms": 0.25, "formation_energy_eV_per_atom": -0.025, "structure_is_from": "Alexandria"}], "energy_above_that_mixture_meV_per_atom": 68}, "structure": {"cell": {"a": 8.41, "b": 2.547, "c": 7.155, "beta": 114.87}, "sites": [["Co", "2a", 0, 0, 0], ["Co", "4i", 0.3307, 0, 0.1548], ["Co", "4i", 0.3356, 0, 0.6825], ["Pd", "2c", 0, 0, 0.5]], "relaxed_in": "r²SCAN", "before_relaxation": {"source": "a calculated one from the Alexandria database", "space_group": "C2/m", "cell": {"a": 8.435, "b": 2.564, "c": 7.185, "beta": 114.7}, "sites": [["Co", "2a", 0, 0, 0], ["Co", "4i", 0.3286, 0, 0.1539], ["Co", "4i", 0.3352, 0, 0.6827], ["Pd", "2c", 0, 0, 0.5]]}}, "notes_on_the_results": {"notes": ["Another structure of this formula, one from Alexandria in space group P-62m, is level with the crystal, and has nearly the same volume."]}, "run_times": {"relaxation_and_ground_state": ["The learned potential PET-OMat, first guess at the structure, which DFT may not use (6 atoms): 7 s on 4 vCPUs (AMD EPYC).", "r²SCAN single point, 10 runs (6 atoms): from 9 s (540 k-points, light settings) to 58 s (540 k-points, spin-polarised, light settings) on 4 vCPUs (AMD EPYC), summing to 4.2 min.", "r²SCAN single point, 24 runs (spin-polarised): from 10 s to 68 s (both of those: 12 atoms, 270 k-points, light settings) on 16 vCPUs, summing to 9.7 min.", "r²SCAN relaxation, 5 runs (spin-polarised): from 21 s (6 atoms, 576 k-points, 7 steps) to 30 s (12 atoms, 300 k-points, 6 steps) on 16 vCPUs (AMD EPYC), summing to 2.1 min.", "r²SCAN single point with band energies, 2 runs (6 atoms, 1,458 k-points, spin-polarised): 24 s (bands at 430 k-points) and 26 s (bands at 431 k-points) on 16 vCPUs (AMD EPYC).", "Together these used 3.6 vCPU-hours."]}}